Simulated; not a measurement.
{"step": "MoCl2* → MoCl* + Cl*", "covered_by": "Cl*, 8 in the cell, or 7.1 a nm²", "face": "Mo(110)", "about": "Part of a network of reactions for the thermal atomic layer deposition of Mo on itself. The slab was cut from the crystal at rev-vdW-DF2's lattice (a = 3.149 Å), and is 6.7 Å thick, with its lowest 50% of atoms held. In rev-vdW-DF2's tests of this slab with Cl, CO and an adatom, a finer k-mesh than the energies' moved an energy of adsorption by up to 0.03 eV (1.5%), a wider cell (where the site was the same) by 0.02 eV (0.8%), and more held layers by 0.02 eV (0.9%), where the percentages are of those energies' mean size. ", "method": "Plane-wave PAW DFT in our DFT code. rev-vdW-DF2 made the structures and vibrations, from starts that learned potentials proposed, and r²SCAN+rVV10, optB88-vdW and RPBE are single points on those structures. optB88-vdW is close kin to rev-vdW-DF2, so their agreement shows little. RPBE has no dispersion, so it binds large fragments too weakly, to the slab and to each other. A star marks what is adsorbed. Energies are electronic, with no zero-point energy unless they say so. PET-MAD ran with D3 dispersion. The slab is Mo64, with its lowest 32 atoms held, in a cell of 1.12 nm² by 22.5 Å, with a dipole correction. Its k-mesh is 2×2 shifted for structures and 3×3 for energies, which are extrapolated from a Gaussian smearing of 0.2 eV. Each energy had a search for lower electronic states. rev-vdW-DF2's also tested for a magnet, and the other methods have spin only where it found one. In a bond or a structure the slab's atoms are marked (s) and the layer's (l), and z is from the slab's highest atom under the layer alone. Atoms count as bonded within 1.22 times the sum of their covalent radii plus 0.1 Å, and hollows of different stacking aren't told apart. Wavenumbers are with the slab held still, so by the reduced mass the stretch of a bond to one of its atoms is too low, by up to about half where that atom is much the lighter. The layer is held still too, so the stretch of a heavy atom's bond to one of its light atoms can be several times too low. The layer's copies are spectators, and whatever the equation names is added to them. Every structure has that same count, which stay whole on the slab but are arranged anew, and its energy is taken against the layer alone, as its own search arranged it, which needn't be the lowest way. What is added can squeeze the spectators into the rest of a small cell, which can cost more than on a wide face at this coverage. Only a metal atom that is added, bare or in a complex, may bond to spectators, and not if one of its ligands is their like. Any other bond to one counts as another species, and so as another step. Whether such a layer would form, or last at a process's temperature, isn't tested here. Each reactant and product is at its lowest found, in a cell of its own with the whole layer.", "the_layer_alone_in_rev-vdW-DF2": {"copies_by_their_bonds": {"Cl to 3 Mo": 8}}, "search": "The learned potential PET-MAD began 18 scans and 40 guesses with the bonds half made, tried tops in 64 further arrangements of the spectators, and refined the lowest. DFT tried 1 of its lowest paths, and a lower one may exist. Moves between sites, of the spectators too, are taken to be faster than the step.", "known_errors": ["Against 15 barriers of small molecules on Ru, Rh, Ir and NiAl, derived from measurements (three are those of functionals that match molecular beams, one of them RPBE), the mean absolute error was 0.41 eV (46% of the mean size) in rev-vdW-DF2, 0.50 (55%) in r²SCAN+rVV10, 0.35 (39%) in optB88-vdW and 0.16 (18%) in RPBE. On average rev-vdW-DF2 put the 7 from the gas 0.56 eV (77%) too low, the 5 splittings on the surface 0.29 eV (31%) too low and the 3 recombinations 0.28 eV (22%) too high. In rev-vdW-DF2, 29 differences between them of over 0.2 eV (0.87 on average) were 58% off, and 86% had the right sign. So rev-vdW-DF2 missed our pass mark (0.2 eV and 25%, with differences under 50% off and 85% right in sign). RPBE met it. Trends between faces are barely tested. No measured case had a halogen, a precursor or a large ligand, or was on Mo or a silicide.", "In all 26 whole reactions that were checked against tabulated enthalpies (of metal halides, carbonyls and RuO₄), all four methods put the way from the gaseous precursor to the film too far uphill, by a mean 1.6 to 1.9 eV a molecule (47% to 57% of the mean size). Their spread doesn't show this error, and how it's shared among the steps is unknown.", "That check is of clean faces. Among spectators only two values were checked, water's binding among O on Ru and CO's barrier to burning among O on Rh (with 0.44 of a layer, against the measured 0.5), and the mean absolute error was 0.18 eV (20% of the mean size) in rev-vdW-DF2, 0.33 (37%) in r²SCAN+rVV10, 0.18 (21%) in optB88-vdW and 0.27 (30%) in RPBE. These are too few for a pass.", "A lower arrangement may exist. A fragment that is no step's reactant has seldom had such a start.", "Of 161 random states and tops on covered faces, a search twice as long from another seed found one lower by over 0.1 eV for 29 (18%), by 1.12 eV at most, and only a higher one for 25. It found one for 1 of the 2 that had none.", "In 14 random cases with no spin in the narrower cells, VASP's r²SCAN+rVV10 gave the saddles' heights over their two ends within 0.008 eV of this program's on average (1.0% of their mean size), and 0.04 eV at worst."], "outcome": "The top is a saddle that was converged on DFT's forces, with a negative curvature along its mode. DFT relaxations from its two sides gave the structures before and after it. Those could stop at 0.05 eV/Å, so either may be a shelf and no true minimum.", "top_above_the_reactants_eV": {"covered": {"rev-vdW-DF2": 0.56, "r²SCAN+rVV10": 0.53, "optB88-vdW": 0.6, "RPBE": 0.56, "range": "0.07 eV, 12% of their mean size (0.07 eV without RPBE)"}, "clean": {"rev-vdW-DF2": 0.38, "r²SCAN+rVV10": 0.35, "optB88-vdW": 0.4, "RPBE": 0.49}}, "top_above_the_products_eV": {"covered": {"rev-vdW-DF2": 0.55, "r²SCAN+rVV10": 0.7, "optB88-vdW": 0.52, "RPBE": 0.55, "range": "0.18 eV, 31% of their mean size (0.18 eV without RPBE)"}, "clean": {"rev-vdW-DF2": 0.34, "r²SCAN+rVV10": 0.36, "optB88-vdW": 0.33, "RPBE": 0.37}}, "reaction_energy_eV": {"covered": {"rev-vdW-DF2": 0.0, "r²SCAN+rVV10": -0.17, "optB88-vdW": 0.09, "RPBE": 0.01, "range": "0.26 eV, of values near zero (0.26 eV without RPBE)", "signs": "differ"}, "clean": {"rev-vdW-DF2": 0.04, "r²SCAN+rVV10": -0.01, "optB88-vdW": 0.06, "RPBE": 0.11}}, "rise_of_the_top_from_the_clean_face_eV": {"rev-vdW-DF2": 2.04, "r²SCAN+rVV10": 2.0, "optB88-vdW": 2.15, "RPBE": 2.48, "range": "0.48 eV, 22% of their mean size (0.15 eV without RPBE)", "signs": "agree"}, "rates": {"about": "By transition-state theory, at kT/h over the highest in free energy of the top and the two sides, with no tunnelling, diffusion or count of equivalent paths. Where two fragments meet, a constant is per site, and is to be multiplied by both coverages. The adsorbate's atoms vibrate harmonically on a rigid slab, with imaginary modes and those under 50 cm⁻¹ raised to that, which understates the entropy of what is loosely bound. They leave out the layer's own vibrations and the entropy of its arrangements.", "°C": [200, 300, 400], "forward": {"rev-vdW-DF2_zero_point_change_to_the_top_eV": -0.01, "rev-vdW-DF2_prefactor_over_the_top_at_300_°C_per_s": "2.5e+12", "log10_rate_constant_per_s": {"rev-vdW-DF2": [6.6, 7.6, 8.3], "r²SCAN+rVV10": [6.8, 7.8, 8.5], "optB88-vdW": [6.0, 7.2, 7.9], "RPBE": [6.5, 7.6, 8.3], "range": [0.8, 0.6, 0.6], "range_without_RPBE": [0.8, 0.6, 0.6]}}, "backward": {"rev-vdW-DF2_zero_point_change_to_the_top_eV": -0.01, "rev-vdW-DF2_prefactor_over_the_top_at_300_°C_per_s": "2.5e+12", "log10_rate_constant_per_s": {"rev-vdW-DF2": [6.6, 7.6, 8.3], "r²SCAN+rVV10": [5.0, 6.3, 7.2], "optB88-vdW": [7.0, 7.9, 8.6], "RPBE": [6.7, 7.7, 8.4], "range": [2.0, 1.6, 1.4], "range_without_RPBE": [2.0, 1.6, 1.4]}}}, "in_rev-vdW-DF2": {"apart": {"MoCl2*": "Mo to 4 Mo; Cl to 1 Mo", "MoCl*": "Mo to 4 Mo", "Cl*": "Cl to 3 Mo"}, "along_the_path": {"before": {"eV_against_the_top_on_the_structures_mesh": -0.57, "parting_Mo1–Cl2_Å": 2.36, "bonded": "Mo to 4 Mo; Cl to 1 Mo"}, "top": {"eV_against_the_top_on_the_structures_mesh": 0.0, "parting_Mo1–Cl2_Å": 3.04, "bonded": "Mo to 4 Mo; Cl to 3 Mo"}, "after": {"eV_against_the_top_on_the_structures_mesh": -0.26, "parting_Mo1–Cl2_Å": 3.48, "bonded": "Mo to 4 Mo; Cl to 3 Mo"}}, "at_the_top": {"bonds_to_the_slab_Å": {"Mo1–Mo(s)": [2.34, 2.54, 2.69, 2.78], "Cl2–Mo(s)": [2.5, 2.58, 2.97]}, "own_bonds_Å": {"Mo1–Cl3": 2.32}, "bader_charge_e": -0.57, "bader_charges_e": {"Mo1": 0.56, "Cl2": -0.55, "Cl3": -0.58}, "work_function_eV": {"the_layer_alone": 4.63, "with_it": 5.17}, "wavenumbers_cm-1": "37 43 81 116 142 190 195 229 367", "to_the_nearest_spectators_Å": ["Cl2–Cl(l) 3.09", "Cl2–Cl(l) 3.14", "Cl2–Cl(l) 3.21"], "structure_Å": "Mo1 0.00 0.00 1.71; Cl2 2.07 2.20 2.05; Cl3 -0.34 -0.53 3.94; Mo(s) -0.82 -1.07 -0.21; Mo(s) -1.63 1.55 0.08; Mo(s) 1.92 -1.00 0.12; Mo(s) 0.98 1.51 -0.09; Mo(s) 2.73 4.06 -0.16; Mo(s) 3.63 1.50 0.12; Cl(l) 3.69 -0.43 1.89; Cl(l) 1.26 5.21 1.71; Cl(l) 5.25 2.56 1.83"}}, "doubts": ["Some of these results are doubtful; see the notes after them."], "notes_on_the_results": {"doubts": ["On a rigid slab the saddle has no imaginary mode, so its lowest one is left out of the rates."]}, "run_times": ["a search for a fragment's layers with the learned potential PET-MAD (80 atoms): 1,005 s on 16 vCPUs (AMD EPYC).", "anneals by molecular dynamics, and relaxations with a learned potential, and not DFT (72 atoms): 96 s on one shared H100.", "relaxations with a learned potential, and not DFT (72 atoms): 3 s on one shared H100.", "rev-vdW-DF2 relaxation of a slab in our DFT code, 5 runs (72 atoms): 44 to 154 s each on 16 vCPUs (AMD EPYC).", "rev-vdW-DF2 single point on a slab in our DFT code, with a search for lower electronic states, 3 runs (72 to 75 atoms): 34 to 487 s each on 16 vCPUs (AMD EPYC, Intel Xeon).", "a search for a fragment's poses with the learned potential PET-MAD (67 atoms): 93 s on 16 vCPUs (AMD EPYC).", "a search for a step's saddles with the learned potential PET-MAD, 2 runs (67 to 75 atoms): 401 to 1,096 s each on 16 vCPUs (AMD EPYC, Intel Xeon).", "a search for a fragment's poses among spectators with the learned potential PET-MAD (75 atoms): 199 s on 16 vCPUs (AMD EPYC).", "rev-vdW-DF2 search for a saddle and its ends in our DFT code, with the learned potential PET-MAD choosing the steps (75 atoms): 735 s on 16 vCPUs (AMD EPYC).", "r²SCAN+rVV10 single point on a slab in our DFT code, with a search for lower electronic states, 2 runs (72 to 75 atoms): 122 to 334 s each on 16 vCPUs (AMD EPYC, Intel Xeon).", "optB88-vdW single point on a slab in our DFT code, with a search for lower electronic states, 2 runs (72 to 75 atoms): 35 to 167 s each on 16 vCPUs (AMD EPYC, Intel Xeon).", "RPBE single point on a slab in our DFT code, with a search for lower electronic states, 2 runs (72 to 75 atoms): 31 to 33 s each on 16 vCPUs (AMD EPYC).", "rev-vdW-DF2 force constants of an adsorbate by finite differences in our DFT code (75 atoms): 589 s on 16 vCPUs (Intel Xeon)."]}